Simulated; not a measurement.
{"formula": "LaCl2F", "space_group": "C2/c", "property": "refractive index and optical absorption", "method": {"name": "r²SCAN by independent particles, moved to HSE06's gap, without excitons, local fields, phonons or spin–orbit coupling", "program": "dft", "known_error": "In our tests on 54 crystals with direct gaps over 1.2 eV, it missed the refractive index measured below the gap by 3% on average, while Abbe numbers were about a quarter too high, and absorption near the edge was often only half the measured."}, "notes": ["r²SCAN misplaces the f levels of La, so the transitions from or to them are unreliable.", "The onsets rest on HSE06's gap, which is too narrow in such halides, and leave out excitons, which lower a real edge and so take back part of that error. In our tests on five, that gap lay from 1.5 eV under the measured edge of absorption to 0.3 above it.", "Coordinates of k are in the reciprocal axes of the conventional cell.", "The remaining notes are on the crystal's structure and ground state.", "The gap of a halide in r²SCAN is typically 25 to 35% too narrow, by our tests."], "structure": {"cell": {"a": 9.294, "b": 6.12, "c": 7.2, "beta": 109.76}, "sites": [["La", "4e", 0, 0.2336, 0.25], ["Cl", "8f", 0.1903, 0.4713, 0.6072], ["F", "4a", 0, 0, 0]], "relaxed_in": "r²SCAN", "starting_structure": "a calculated one, made by putting other elements into a structure from the Materials Project or the Crystallography Open Database and relaxing it with the learned potential PET-OMat"}, "values": {"refractive_index_at_long_wavelengths": 1.74, "electronic_permittivity": 3.01, "refractive_index_at_589_nm": 1.76, "refractive_index_at_589_nm_by_polarisation": {"along b": 1.73, "at 10° from c": 1.75, "at 30° from a": 1.8}, "birefringence_at_long_wavelengths": 0.061, "birefringence_at_589_nm": 0.066, "abbe_number": 49, "onset_of_direct_absorption_at_1_per_μm_eV": 6.58, "onset_above_band_gap_eV": 0.08, "onset_of_direct_absorption_at_10_per_μm_eV": 6.71, "direct_absorption_at_589_nm_per_μm": 0, "efficiency_of_an_ideal_solar_cell_0.5_μm_thick_by_direct_absorption_percent": 0.0}, "ground_state": {"method": "r²SCAN", "program": "dft", "energy_above_hull_meV_per_atom": 20, "magnetic_order": "none"}, "notes_on_the_results": {"notes": ["Every transition is moved up by 1.63 eV, which makes the least direct gap 6.52 eV, as in HSE06. The band gap in HSE06 is 6.50 eV, and without phonons nothing is absorbed between the two.", "The transition across r²SCAN's least direct gap, at a point near k = (0.21, 0.03, −0.01), is weak: its Kane energy 2|p|²/m is 0.01 eV, as a mean over polarisations. The first transition at that point whose mean Kane energy is 1 eV or more lies 1.83 eV higher.", "The polarisations' onsets lie close together: their spread, from where one reaches 1 per μm to where all do, is 0.08 eV.", "Up to 14 eV, the mean ε₂, smoothed by 0.1 eV, has peaks of 1.9 at 7.0 eV and 6.8 at 9.8 eV."]}, "run_times": {"this_property": ["HSE06 single point with band energies (8 atoms, 30 k-points, bands at 6 k-points): 9 s on 16 vCPUs (AMD EPYC).", "r²SCAN single point with independent-particle optics (8 atoms, 84 k-points, 42-point k-mesh for the optics, 92 bands, k·p interpolation between the k-points): 47 s on 4 vCPUs (AMD EPYC).", "r²SCAN single point with independent-particle optics (8 atoms, 84 k-points, 1 k-point for the optics, 45 empty bands): 11 s on 4 vCPUs (AMD EPYC).", "Together these used 6.3 vCPU-minutes."]}}